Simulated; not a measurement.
{"formula": "Cs2Ag2TiTe4", "space_group": "C222", "property": "relaxed structure and formation energy", "method": {"name": "r²SCAN+rVV10", "program": "dft"}, "notes": ["A learned potential took the relaxation's first steps, and DFT finished it. No distortion of lower symmetry was looked for, except any that an order of spins or orbitals brings, so the crystal may be unstable against one.", "The values with spin–orbit coupling rest on a further run, with no atom moved. All the others leave it out.", "The hull is built from a list of measured and predicted phases of these elements, in the same method. Most of those were relaxed by a learned potential and then loosely by DFT, which in a few left the potential's cell as it was.", "In our tests the cohesive energies of 22 transition metals missed by 0.4 eV per atom on average, and a compound carries its elements' errors in proportion.", "A label such as Ag1 counts that element's sites, in the structure's order.", "The formation energy is relative to bcc Cs, fcc Ag, ω-Ti (lower in r²SCAN+rVV10 than its usual form) and trigonal Te.", "Our list of phases has no other structure of this formula, so none was compared.", "r²SCAN+rVV10 puts Cu's and Ag's filled d levels too high, so such a compound's gap is typically 0.6 to 1.1 eV too narrow, and can close."], "values": {"formation_energy_eV_per_atom": -0.869, "energy_above_hull_meV_per_atom": 0, "cohesive_energy_eV_per_atom": 3.4, "band_gap_eV": 1.16, "gap_is_direct": false, "least_direct_gap_eV": 1.41, "density_g_per_cm3": 5.46, "volume_Å3_per_atom": 35.16, "magnetic_order": "none", "formation_energy_with_spin_orbit_eV_per_atom": -0.863, "band_gap_with_spin_orbit_eV": 1.15, "least_direct_gap_with_spin_orbit_eV": 1.4, "dimensions_of_bonding": 3, "is_polar": false, "nearest_neighbours_Å": {"Ti–Te": 2.64, "Ag–Te": 2.78, "Cs–Te": 3.83}, "neighbours": {"Cs": "8 Te at 3.83 to 4.02 Å [CsTe₈ cube]", "Ag1": "4 Te at 2.78 Å and 2 Ti at 3.25 Å [AgTe₄ tetrahedron, angles 102 to 115°]", "Ag2": "4 Te at 2.79 Å and 2 Ti at 3.24 Å [AgTe₄ tetrahedron, angles 103 to 114°]", "Ti": "4 Te at 2.64 Å and 4 Ag (2 at 3.24 and 2 at 3.25 Å) [TiTe₄ tetrahedron]", "Te": "1 Ti at 2.64 Å, 2 Ag at 2.78 and 2.79 Å and 4 Cs at 3.83 to 4.02 Å"}, "lowest_mixture_of_other_formulas": [{"formula": "Cs2TiTe3", "space_group": "Cmcm", "share_of_atoms": 0.444, "formation_energy_eV_per_atom": -1.151, "structure_is_by_analogy": true}, {"formula": "CsAg3TiTe4", "space_group": "P2_1/m", "share_of_atoms": 0.333, "formation_energy_eV_per_atom": -0.599, "structure_is_from": "OQMD"}, {"formula": "CsAg3Te2", "space_group": "C2/m", "share_of_atoms": 0.222, "formation_energy_eV_per_atom": -0.478, "structure_is_from": "the Materials Project"}], "energy_above_that_mixture_meV_per_atom": -51}, "structure": {"cell": {"a": 6.501, "b": 15.017, "c": 6.483}, "sites": [["Cs", "4k", 0.25, 0.25, 0.2655], ["Ag", "2a", 0, 0, 0], ["Ag", "2c", 0.5, 0, 0.5], ["Ti", "2b", 0, 0.5, 0], ["Te", "8l", 0.2324, 0.3955, 0.7692]], "relaxed_in": "r²SCAN+rVV10", "before_relaxation": {"source": "a calculated one, made by putting other elements into a structure from the Materials Project or the Crystallography Open Database and relaxing it with the learned potential PET-OMat", "space_group": "C222", "cell": {"a": 6.59, "b": 15.376, "c": 6.583}, "sites": [["Cs", "4k", 0.25, 0.25, 0.2635], ["Ag", "2a", 0, 0, 0], ["Ag", "2c", 0.5, 0, 0.5], ["Ti", "2b", 0, 0.5, 0], ["Te", "8l", 0.2291, 0.3967, 0.7723]]}}, "notes_on_the_results": {"notes": ["Through its 4 Te, each Ag shares edges with 2 Ti, and corners with 4 Ag (Ag–Te–Ag 111°). Through its 4 Te, Ti shares edges with 4 Ag. That count leaves out Cs.", "The relaxed crystal is itself among the listed phases, one from our own calculations.", "No moments survive from a start with parallel spins.", "The band gap is indirect, from the zone-boundary point k = (0, 0, 0.5) to the zone-boundary point k = (0, 1, 0). The least direct gap lies at the zone-boundary point k = (0, 0, 0.5). Here k is in the reciprocal axes of the conventional cell."], "on_the_method": {"known_error": "On compounds with a large volume per atom in our tests, it missed measured formation enthalpies by 0.06 eV per atom and volumes by 1.7% on average. Its competing phases and elements may have used any of our builds. Put on one zero, their energies agreed within 0.13 meV per atom in nine of ten, but about one magnetic run in fifty ended in another state."}}, "run_times": {"relaxation_and_ground_state": ["r²SCAN+rVV10 single point, 2 runs (9 atoms): 23 s (36 k-points, spin-polarised) and 30 s (3×3×3 k-mesh) on 4 vCPUs (Intel Xeon).", "r²SCAN+rVV10 relaxation (9 atoms, 36 k-points, 6 steps): 37 s on 4 vCPUs (Intel Xeon).", "r²SCAN+rVV10 relaxation (9 atoms, 128 k-points, 2 steps): 7 s on 16 vCPUs (AMD EPYC).", "r²SCAN+rVV10 single point with band energies (9 atoms, 36 k-points, bands at 63 k-points): 30 s on 16 vCPUs (Intel Xeon).", "r²SCAN+rVV10 single point with band energies, 2 runs (9 atoms, 36 k-points): 19 s (bands at 13 k-points) and 33 s (bands at 26 k-points) on 4 vCPUs (Intel Xeon).", "r²SCAN+rVV10+SOC single point with band energies (9 atoms, 3×3×3 k-mesh, bands at 11 k-points): 37 s on 16 vCPUs (Intel Xeon).", "Together these used 29 vCPU-minutes."]}}